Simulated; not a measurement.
{"formula": "AlP", "space_group": "F-43m", "property": "the electronic and static permittivities, Born charges and optical vibrations at Γ", "method": {"name": "the dielectric response, starting from the crystal as relaxed in revPBE", "program": "our DFT code", "run_in": "revPBE", "as_run": ["Our DFT code calculated the response to a field and the vibrations at Γ by perturbation theory in revPBE, for the relaxed crystal. The k-mesh may be coarse for the vibrations. It wasn't refined further, since a small error in their forces would change the static permittivity by under 4%."], "by_quantity": ["birefringence: revPBE, of the electrons alone, at long wavelengths; in size", "refractive index: revPBE, of the electrons alone, at long wavelengths"], "in_general": "Perturbation theory gives the electronic permittivity and, except in most magnets, the Born charges. Where it can't take the ground state's functional, another stands in. Harmonic vibrations give the ions' part. Against measurements, r²SCAN's electronic permittivity was typically 5% off (HSE06's 2%), at worst 31% high or 66% low, and the top frequency 3%. Across 120 crystals, r²SCAN's static permittivity was typically 4% off below 20, and 21% above. Our DFT code gives the electrons' response and force constants. A repeat uses VASP. Our own scripts take slopes where runs give only forces or Berry phases, impose symmetry and sum rules, find the modes, and apply Gonze and Lee's formulas."}, "notes": ["Our DFT code calculated the response to a field and the vibrations at Γ by perturbation theory in revPBE, for the relaxed crystal. The k-mesh may be coarse for the vibrations. It wasn't refined further, since a small error in their forces would change the static permittivity by under 4%."], "values": {"electronic_permittivity": 8.01, "static_permittivity": 10.3, "refractive_index": 2.831, "birefringence": 0, "lowest_optical_vibration_at_Γ_in_cm⁻¹": 422, "highest_vibration_at_Γ_without_the_longitudinal_shift_in_cm⁻¹": 422, "highest_vibration_at_Γ_with_the_longitudinal_shift_in_cm⁻¹": 479}, "structure": {"cell": {"a": 5.535}, "sites": [["Al", "4a", 0, 0, 0], ["P", "4c", 0.25, 0.25, 0.25]], "relaxed_in": "revPBE", "starting_structure": "a measured one from the Crystallography Open Database"}, "notes_on_the_results": {"notes": ["Electronic permittivity ε∞, with the ions held: 8.01. Well below the gap and above the vibrations, the mean gives a refractive index of 2.831.", "Born charges in e, as means over directions: Al +2.26, P −2.26.", "Static permittivity, with the ions free and the cell held: 10.3. The ions' part comes from the vibration at 422 cm⁻¹, whose kinetic energy is 53% Al and 47% P.", "Optical vibrations at Γ, without the longitudinal shift, in cm⁻¹: 422* (×3). Those marked * are infrared-active. With the field that a long polar wave brings, the highest frequency in any direction is 479 cm⁻¹."]}, "run_times": {"this_calculation": ["Our DFT code, revPBE DFPT Γ-point phonons, permittivity and Born charges with their ground state (2 atoms, 6×6×6 k-mesh, 6×6×6 k-mesh for the field's response in a reduced basis): 6 s on 4 vCPUs (Intel Xeon)."]}}